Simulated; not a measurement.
{"formula": "BaPr2ZnS5", "space_group": "I4/mcm", "property": "orbital make-up of the electronic states", "method": {"name": "r²SCAN, with Löwdin's projections of the states", "program": "our DFT code", "known_error": "In our tests on 61 crystals, our DFT code and VASP agreed within 0.05 eV on a centre and 1 point on a share nine times in ten, but another choice of orbitals often changes a share by 10 to 60% of itself, and typically moves a centre by 0.1 eV, or by 0.3 for an early metal's d and 0.7 for a metal's p."}, "notes": ["Our DFT code projects the states on free atoms' orbitals, made orthogonal by Löwdin's method, and our own script averages over energy, so counts and shares are approximate.", "A shell's centre is the mean energy of the middle 80% of its filled states, over all its element's atoms, and its marks are the means around their 10% and 90% points. Its count includes its share of the bonds, so a formally empty shell has one too.", "In our tests against measurement (in arXiv:1505.05245 and arXiv:2007.11150), r²SCAN put the d states of Zn and Cd 1.6 to 3.2 eV too high.", "Energies are from the valence-band top, and states are counted down to −17 eV. A shell may have gaps between its marks, so its centre is a mean and needn't be a level. Weight in a distant band can pull a mark far out, and the centre too.", "The shares of the highest filled and the lowest empty state are means over any states that are degenerate with them. Those within 0.3 eV can differ, since a flatter band nearby can outweigh that state.", "The rest of the states lies in shells that aren't named, such as most elements' outer s, or in no orbital, as between the atoms. Most metals' empty p shells aren't projected on, so their neighbours' counts and shares take in part of that weight.", "The empty d shell of Ba is projected on for the shares, and not for the counts.", "The d shells of Ba and Pr are wide enough to take in part of the neighbours' states, so their weight in the filled states can be too high.", "These states are calculated without spin–orbit coupling, which would split Ba 5p.", "The remaining notes are on the crystal's structure and ground state.", "Pr is calculated as trivalent, with its 4f electrons held in the core, so their moment and levels are left out. Its PAW file is pslibrary's, regenerated with an added f projector that was set by agreement with VASP.", "The gap in r²SCAN is typically 20 to 30% too narrow, by our tests."], "values": {"filled_shells": {"Ba 5p": {"electrons_per_atom": 6.0, "centre_eV": -12.43, "lower_mark_eV": -13.0, "upper_mark_eV": -11.6}, "Pr 5d": {"electrons_per_atom": 1.8, "centre_eV": null, "lower_mark_eV": null, "upper_mark_eV": -1.1}, "Zn 3d": {"electrons_per_atom": 10.0, "centre_eV": -6.52, "lower_mark_eV": -6.6, "upper_mark_eV": -5.9}, "S 3p": {"electrons_per_atom": 5.0, "centre_eV": -2.08, "lower_mark_eV": -4.0, "upper_mark_eV": -0.6}}, "shares_within_0.3_eV_of_the_valence_band_top_percent": {"S 3p": 93, "Ba 5d": 2, "Pr 5d": 1, "Zn 3d": 1, "the rest": 2}, "shares_within_0.3_eV_of_the_conduction_band_bottom_percent": {"Pr 5d": 84, "S 3p": 4, "Ba 5d": 3, "the rest": 9}, "shares_of_the_highest_filled_state_percent": {"S 3p": 98, "the rest": 2}, "shares_of_the_lowest_empty_state_percent": {"Pr 5d": 85, "Ba 5d": 3, "S 3p": 1, "the rest": 11}}, "structure": {"cell": {"a": 7.947, "c": 13.659}, "sites": [["Ba", "4a", 0, 0, 0.25], ["Pr", "8h", 0.1621, 0.6621, 0], ["Zn", "4b", 0, 0.5, 0.25], ["S", "4c", 0, 0, 0], ["S", "16l", 0.1488, 0.6488, 0.3646]], "relaxed_in": "r²SCAN", "starting_structure": "a measured one from the Crystallography Open Database"}, "ground_state": {"method": "r²SCAN", "program": "our DFT code", "energy_above_hull_meV_per_atom": 5, "magnetic_order_without_4f_moments": "none"}, "notes_on_the_results": {"notes": ["Part of Pr 5d lies far down, among the s bands, which pull its lower mark down to −11.5 eV, and can pull its centre too, which comes out at −3.41 eV, so neither is given as a value.", "The highest energy at which Ba 5p holds most of the states is −12.44 eV, with no empty range between that and the next filled states."]}, "run_times": {"this_property": ["Our DFT code, r²SCAN single point with density of states, 2 runs (18 atoms, 4×4×4 k-mesh, 8×8×8 k-mesh for the density of states): 27 to 28 s each on 16 vCPUs (AMD EPYC).", "Of these, the runs added for the analysis of the shells (methods run: r²SCAN) used 7.2 vCPU-minutes.", "Of these, the runs added for the analysis of the band edges (methods run: r²SCAN) used 7.5 vCPU-minutes.", "A calculation may also rest on runs that weren't added for it."]}}